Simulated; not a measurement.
{"formula": "Bi2Ti2O7", "space_group": "C2/m", "property": "point defect", "of": {"defect": "Bi vacancy"}, "method": {"name": "r²SCAN supercell at one k-point, searched from several starting structures in PBEsol, corrected for its size, and set against HSE06's band edges", "program": "VASP 6.6.1, with our DFT code for the band edges and the permittivity, and pydefect 0.10.1 for the correction", "known_error": "This sort of defect wasn't checked systematically, but donors' levels deeper than 0.1 eV were 0.4 eV from measured ones on average, and anion vacancies' 0.6 eV; formation energies were 0.5 eV off for Schottky and Frenkel pairs, nearly all in halides, and a like calculation of neutral oxygen vacancies was 0.8 eV off."}, "notes": ["Charges from +3 to −3 were calculated, in a supercell of 66 atoms whose images lie 9.7 Å apart. There, at one mean-value k-point, away from Γ, VASP relaxed 39 defect structures with PBEsol, and then, with r²SCAN, the best at each charge that the defect held. A relaxation stops, often at its first step in the second functional, once it is predicted to gain under 4 meV more in the first or 8 meV in the second, and that gain is counted. One that runs out of steps may have up to 50 meV left. The size correction (after Kumagai and Oba) uses a static permittivity of 14 to 42 by axis.", "The band edges are HSE06's, by our DFT code, 3.9 eV apart. Aligned by the mean electrostatic potential, HSE06's valence-band top lies 0.40 eV below r²SCAN's, and its conduction-band bottom 0.36 eV above r²SCAN's, whose gap is 3.10 eV with the supercell's settings. These values leave out spin–orbit coupling, which narrows the ground state's gap by 0.32 eV. Unless it is said below, a deep level stays put while those edges move, so its depth changes by that edge's shift.", "Only the nearest neighbours are listed, so longer bonds may be left out.", "The remaining notes are on the crystal's structure and ground state.", "With spin–orbit coupling a gap in r²SCAN is usually too narrow, so it needn't be nearer the real one than the gap without."], "caution": "Some of these results are doubtful; see the notes after them.", "values": {"stable_charges": null, "transition_levels": null, "formation_energy_with_fermi_level_at_valence_band_top_eV": null, "formation_energy_with_fermi_level_in_mid_gap_eV": null}, "structure": {"cell": {"a": 7.598, "b": 8.203, "c": 5.18, "beta": 96.2}, "sites": [["Bi", "4g", 0, 0.2845, 0], ["Ti", "4i", 0.2391, 0, 0.4594], ["O", "2c", 0, 0, 0.5], ["O", "4i", 0.3922, 0, 0.7719], ["O", "8j", 0.2254, 0.3279, 0.7408]], "relaxed_in": "r²SCAN", "starting_structure": "a calculated one from the Alexandria database"}, "ground_state": {"method": "r²SCAN", "program": "our DFT code", "energy_above_hull_meV_per_atom": 47, "magnetic_order": "none"}, "notes_on_the_results": {"notes": ["The defect's levels aren't settled, since at a charge of +3 the whole cell rearranged. Started from the same rearrangement, the perfect supercell gains nothing that matters in PBEsol, so the rearrangement is the defect's own, and reaches too far for this cell.", "The study goes on without counting those runs of the defect, so none of the numbers below is settled. As the Fermi level rises through the gap, the defect's charge goes from +3 to +2, then +1, then −1, then −3. (+3/+2) lies 0.19 eV above the valence-band top and 3.66 eV below the conduction-band bottom. (+2/+1) lies 0.27 eV above the valence-band top and 3.58 eV below the conduction-band bottom. (+1/−1) lies 0.65 eV above the valence-band top and 3.20 eV below the conduction-band bottom. It takes more than one electron at once (negative U), and there the charge 0 lies 0.52 eV higher. (−1/−3) lies 0.95 eV above the valence-band top and 2.90 eV below the conduction-band bottom. It takes more than one electron at once (negative U), and there the charge −2 lies 0.23 eV higher with its hole self-trapped (and its self-interaction taken out).", "At a charge of −3, its 6 nearest O (at first 2.23 to 2.53 Å away) move about 0.2 Å outwards. At a charge of −1, its 6 nearest O (at first 2.23 to 2.53 Å away) move by 0.1 to 0.5 Å outwards. At a charge of +1, one O atom nearby moves 1.2 Å, and then has 1 O at 1.46 Å, while one other O atom moves 0.9 Å away from the site. At a charge of +2, with one unpaired electron and 55% of the atoms' spin on one O, one O atom nearby moves 1.4 Å, and then has 1 O at 1.36 Å, while 2 other O atoms move 0.8 to 1.0 Å. At a charge of +3, one O atom nearby moves 1.4 Å, and then has 1 O at 1.43 Å, while 2 other O atoms move 0.7 to 0.9 Å.", "Formation energy, not settled: 1.53 eV with the Fermi level in mid-gap (3.64 eV at the valence-band top and −4.25 eV at the conduction-band bottom), under the conditions of growth that favour the defect most, with a chemical potential, counted from the element at 0 K, of −1.72 eV for Bi, in equilibrium with O₂ gas at 1000 K and 1 bar, solid Bi₄Ti₃O₁₂ from the Materials Project and solid Bi₂Ti₄O₁₁ from the Materials Project. Under the conditions that favour it least, it costs 1.72 eV more. Where the energy is below zero, the defect would form until it had moved the Fermi level. These energies put the crystal 47 meV per atom above its competing phases of other formulas, so it is taken as level with them, which narrows the chemical potentials' range or fixes them.", "At a charge of −2 the defect can capture an electron from the conduction-band bottom, which frees 3.13 eV. Its luminescence isn't settled, since its levels aren't, so these numbers are only for information. The atoms then move, by 4.6 amu^½ Å in mass-weighted distance, and give 1.31 eV to phonons, so the emission peaks at 1.82 eV. Of that relaxation, 0.33 eV is the correction for the cell's size, mostly for the ions' polarisation beyond it. The motion and its forces are only those within the cell. By the forces that set off that motion, the phonons' mean energy is 60 meV, and so the Huang–Rhys factor is 22. That makes the band 0.66 eV wide at half its height in the cold, and 0.73 eV at 300 K. The two states' parabolas cross 0.63 eV up, which is the classical barrier to capture without light. Any error in HSE06's gap passes into these energies. This capture is at the level (−2/−3), 0.73 eV above the valence-band top and 3.13 eV below the conduction-band bottom. That isn't among the levels above, since the state at a charge of −2 misses being stable by 0.23 eV where it comes nearest. In that state the hole traps itself. It is shared by two O, which close from 2.74 to 2.21 Å and hold 40% and 37% of its orbital.", "At a charge of +3 and +1 at least one starting structure didn't settle, or rearranged the whole cell, and is left out. At a charge of −1 or above, the vacancy's holes can bond the anions around it in many ways. So further starting structures brought those anions together, or moved one towards the empty site. The most promising new structures, if any, were also relaxed in r²SCAN, and count where it finds them clearly lower. A still lower one isn't ruled out. That near the valence-band top, and at so high a charge, (+3/+2) and (+2/+1) may not lie in the gap at all, given the error of the correction for the cell's size.", "These further numbers aren't settled. Another state at a charge of +3 isn't counted, since the whole cell rearranged. If it is counted, then by r²SCAN's own states, at +3, +2, +1, 0, −1, −2 and −3, without the trapped one, the uncounted state at a charge of +3 misses being stable by 0.07 eV.", "The remaining notes are on the crystal's structure and ground state.", "Another structure of this formula, one from the Materials Project in space group Pna2_1, lies 29 meV per atom below the crystal.", "Without spin–orbit coupling, a wide gap in r²SCAN of an oxide of Bi is typically within about 10% of the measured edge of absorption."]}, "run_times": {"this_property": ["Our DFT code, r²SCAN single point (11 atoms, 54 k-points): 7 s on 4 vCPUs (AMD EPYC).", "Our DFT code, HSE06 single point with band energies (11 atoms, 36 k-points, bands at 4 k-points): 45 s on 16 vCPUs (AMD EPYC).", "Our DFT code, r²SCAN single point with band energies (11 atoms, 128 k-points, bands at 4 k-points): 8 s on 4 vCPUs (AMD EPYC).", "Our DFT code, r²SCAN DFPT Γ-point phonons, permittivity and Born charges with their ground state (11 atoms, 54 k-points, further k-points of its own for the field's response): 20 s on 16 vCPUs (AMD EPYC).", "pydefect, finite-size charge corrections, 51 runs: 2 to 7 s each on 4 vCPUs (AMD EPYC), summing to 2.3 min.", "Its runs, timed or not, include those on the perfect crystal, and any on an element, but not those behind its hull of competing phases."]}}